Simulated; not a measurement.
{"formula": "Sr10MgRu4O20", "space_group": "I4/m", "property": "magnetocrystalline anisotropy and orbital moments", "method": {"name": "r²SCAN with spin–orbit coupling, in the projected form, by second variation, without the spins' canting", "program": "dft", "known_error": "Our tests hardly cover such a crystal, and so don't give its error. r²SCAN has no unique form for spins that can tilt. On 60 random magnets with small cells, in the DFT code but with older PAW data and coarser k-meshes, the spin–orbit part in its multicollinear form, which we trust less, differed from the projected form's by a median of 21%, and had the other sign for 6."}, "notes": ["These values belong to the calculated collinear order, which may well not be the real one, and another order would have others.", "With 4d and 5d ions we have set three insulators against measurements, whose sizes are uncertain by a factor of two or three. For SrRu₂O₆ and NaOsO₃ r²SCAN gave the measured easy axis, but a smaller size, by up to about five times, or fifteen with canting left out. For (NH₄)₂ReF₆, with rubidium standing in for its ammonium, it gave about twice the size that a powder's susceptibility suggests, and the other sign.", "The anisotropy is for 0 K, and includes the dipolar energy. We haven't tested the orbital moments against measurements.", "An element's sites are numbered as they come in the structure.", "The remaining notes are on the crystal's structure and ground state.", "r²SCAN can choose the wrong magnetic order, or give one to a crystal that really has none."], "caution": "The crystal's structure or ground state is in some doubt; see the notes after the results.", "structure": {"cell": {"a": 8.677, "c": 12.734}, "sites": [["Sr", "4e", 0, 0, 0.3535], ["Sr", "16i", 0.0971, 0.2926, 0.1468], ["Mg", "2a", 0, 0, 0], ["Ru", "8h", 0.199, 0.6006, 0], ["O", "4c", 0, 0.5, 0], ["O", "4e", 0, 0, 0.1662], ["O", "8h", 0.1009, 0.7923, 0], ["O", "8h", 0.2988, 0.3991, 0], ["O", "16i", 0.1016, 0.2988, 0.3399]], "relaxed_in": "r²SCAN", "starting_structure": "a guess, made by putting other elements into another crystal's structure, and relaxing or resizing it with learned potentials"}, "values": {"anisotropy_constant_MJ_per_m3": 1.4, "anisotropy_energy_meV_per_magnetic_atom": 1.0, "easy_axis": "c", "direction_is_clear_of_the_known_error": null, "orbital_moments_μB": {"spins along c": {"Ru": 0.016, "O1": 0.009, "O3": 0.009, "O4": 0.0, "O5": 0.004}, "spins along a": {"Ru": 0.022, "O1": 0.004, "O3": 0.003, "O4": -0.002, "O5": 0.005}}}, "ground_state": {"method": "r²SCAN", "program": "dft", "energy_above_hull_meV_per_atom": 0, "magnetic_order": "antiferromagnetic"}, "notes_on_the_results": {"notes": ["In the calculated order, spins are parallel out to 3.87 Å, and opposed in all of the Ru–Ru pairs at 3.89 Å and in all at 5.48 Å. The real crystal's pattern can be another.", "These values may be far off, even in sign, since it is an insulator whose Ru has a d orbital of the minority spin that is 68% full.", "Spin–orbit coupling is added to the collinear state by second variation. In r²SCAN the spin moments within atomic spheres are Ru ±1.16, O1 ±0.20, O3 ±0.17, O4 ±0.06, O5 ±0.04 μB. Without spin–orbit coupling, and on a rough k-mesh, the gap is about 0.4 eV.", "The easy axis comes out as c. Spins at right angles to it, along a, cost 1.04 meV per magnetic atom more, so K = 1.40 MJ/m³.", "In meV per magnetic atom, the energy along a less that along c is made of +1.05 from spin–orbit coupling in second variation and +0.00 from the dipolar fields between the atoms (without a sample's shape). Half the change in each element's spin–orbit energy is Sr −0.01, Mg +0.00, Ru +0.95, O +0.07. That splits what two elements cause together equally between them, and would add up to the first part if second order were exact.", "Orbital moments are means over a site's atoms, projected on orthogonalised (Löwdin) atomic orbitals, in second variation, and positive where parallel to the atom's spin.", "The dipolar part is summed over the spin density of the run without spin–orbit coupling. It leaves out each atom's field on itself, taking an atom to be all the points that lie nearest to it.", "In its projected form, r²SCAN sees the spin density only along the direction that is being tested, so a tilt of the spins away from that direction has no exchange field. Symmetry lets the spins cant when they lie along some of these directions. The projected form leaves out the energy of that canting, which can exceed the whole anisotropy, and reverse its sign. Second variation in the multicollinear form, which includes canting but can also give an ion a false anisotropy, above all one of spin ½, would make the whole energy along a less that along c +0.89 meV per magnetic atom, in place of +1.04.", "The finest k-mesh has 216 points, with a smearing of 0.05 eV. The directions are compared by their free energies at that smearing. The PAW data and the cutoff, of 594 eV, are the defaults of the DFT code.", "The remaining notes are on the crystal's structure and ground state.", "Against the structure on which the magnetic orders were first compared, the lowest one's relaxation strains the crystal by up to 1.1%.", "Without a U, the gap in r²SCAN of a compound with moments on an open d shell can be several times too narrow.", "The ground state leaves out spin–orbit coupling, which is strong on Ru, and can change or remove the moments, and with them the order and any gap."]}, "run_times": {"this_property": ["r²SCAN single point (35 atoms, 3×3×3 k-mesh, spin-polarised): 58 s on 8 vCPUs (Intel Xeon).", "NumPy and SciPy, dipolar sum over the spin density: 50 s on 8 vCPUs (Intel Xeon).", "r²SCAN single point with force-theorem magnetic anisotropy, continued from the converged state, 2 runs (35 atoms, 3×3×3 k-mesh, 6×6×6 k-mesh for the non-self-consistent bands, spin-polarised): 8.8 to 9.5 min each on 8 vCPUs (Intel Xeon).", "Together these used 2.7 vCPU-hours."]}}